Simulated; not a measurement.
{"formula": "Nb2Co3Zn", "space_group": "P6_3/mmc", "property": "magnetic ordering temperature, exchange couplings and magnons", "method": {"name": "r²SCAN linear response, with a classical Monte Carlo", "program": "The DFT code and UppASD 6.0.2"}, "notes": ["The spins are turned slightly, with all the electrons free to relax, and the energy is mapped on E = −Σ J e·e over pairs of unit vectors, so a positive J favours parallel spins.", "The Curie–Weiss temperature is much rougher than an ordering temperature, and can have the wrong sign where couplings compete.", "A coupling's neighbours are the number of such pairs that an atom of its first site has, on average.", "The remaining notes are on the crystal's structure and ground state.", "r²SCAN puts the magnetic metals Cr, Fe and Co too low in energy beside many of their compounds, so one that has been made can seem unstable, most of all where that element is among its competing phases.", "r²SCAN can give a metal moments that are too large, or that the real one lacks, and can choose the wrong order."], "caution": "Some of these results are doubtful; see the notes after them.", "values": {"curie_temperature_K": 1040, "mean_field_temperature_K": 1580, "curie_weiss_temperature_K": 1580, "model_keeps_the_order": true, "magnon_bandwidth_meV": 595, "spin_wave_stiffness_meV_Å2": 578, "exchange_stiffness_pJ_per_m": 18, "mean_spins_with_what_they_induce_μB": {"Co": 2.15}, "chief_couplings": [{"pair": "Co–Co", "distance_Å": 2.33, "neighbours": 2, "J_meV": 106.6}, {"pair": "Co–Co", "distance_Å": 2.48, "neighbours": 2, "J_meV": 69.7}, {"pair": "Co–Co", "distance_Å": 4.17, "neighbours": 4, "J_meV": 5.1}, {"pair": "Co–Co", "distance_Å": 4.3, "neighbours": 4, "J_meV": 4.3}, {"pair": "Co–Co", "distance_Å": 4.81, "neighbours": 4, "J_meV": -13.2}, {"pair": "Co–Co", "distance_Å": 4.81, "neighbours": 2, "J_meV": 12.7}, {"pair": "Co–Co", "distance_Å": 4.89, "neighbours": 4, "J_meV": 6.9}]}, "structure": {"cell": {"a": 4.815, "c": 8.112}, "sites": [["Nb", "4f", "1/3", "2/3", 0.068], ["Co", "6h", 0.8283, 0.6566, 0.25], ["Zn", "2a", 0, 0, 0]], "relaxed_in": "r²SCAN", "starting_structure": "a calculated one from the Alexandria database"}, "ground_state": {"method": "r²SCAN", "program": "dft", "energy_above_hull_meV_per_atom": 68, "magnetic_order": "ferromagnetic"}, "notes_on_the_results": {"notes": ["In this calculation it is a metal. The moment on Nb (0.50 μB) counts as induced, and not as a spin. Induced moments are by Hirshfeld's partitioning.", "All of one atom's couplings add up to: Co +408 meV. The model fades them out between 12 and 24 Å, and each sum is of the faded ones, though the chief couplings are given whole.", "In the model this order is stable against every small turn, so no spiral, canting or other order lies lower.", "The magnons are from linear spin-wave theory without anisotropy. The higher magnons would be broadened by the electrons' spin flips.", "The response is on a k-mesh of 600 points, with a smearing of 0.1 eV.", "A metal's distant couplings converge slowly. In our test on 142 metals of up to 16 atoms, by the force theorem, a k-mesh 1.5 times as fine, with the couplings faded out by 36 Å, changed the mean-field temperature by a median 1%. It changed those stiffnesses and magnon speeds that we would give as values by a median 3%, and one in ten by over 14%, and it reversed the order's stability against small turns in 9 of the metals."]}, "run_times": {"this_property": ["r²SCAN single point (12 atoms, 144 k-points, spin-polarised, light settings): 13 s on 4 vCPUs (Intel Xeon).", "r²SCAN single point with exchange couplings (12 atoms, 600 k-points, spin-polarised): 18 min on 8 vCPUs (Intel Xeon).", "UppASD, classical Heisenberg Monte Carlo temperature scan with the model's ground state and spin waves (6 spins and 6,372 couplings per cell, supercells of some thousands of spins): 6.9 min on 4 vCPUs (AMD EPYC).", "Together these used 2.8 vCPU-hours."]}}